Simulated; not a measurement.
{"what": "The passage of one Ta atom through monolayer 1H-MoSe₂ with a vacancy of one Mo and all its six Se neighbours.", "series": ["Metals through monolayer 1H-MoSe₂ with a vacancy of one Mo and all its six Se neighbours (the metal changes)", "Ta through openings in monolayer 1H-MoSe₂ (the opening changes)"], "method": "Plane-wave PAW DFT in our DFT code, with a smooth cutoff about 450 eV, Gaussian smearing of 0.01 eV, a dipole correction and a search for lower electronic states at each minimum and top. Structures, and every value that names no other method, are from r²SCAN+rVV10 on Γ alone, at its own lattice constant. The values of HSE06+rVV10, rev-vdW-DF2, RPBE are single points at those structures, and not their own minima or saddles. HSE06's rVV10 has our DFT code's own fitted damping. RPBE has no dispersion. Each value under energies includes the change that r²SCAN+rVV10 gave on a Γ-centred 3×3 k-mesh. The periodic cell is neutral, with one guest, and the sheet free-standing, with no substrate, metal film or field. Energies are static, with no zero-point or thermal terms, and with collinear spin and no spin–orbit coupling.", "search": "The learned potential PET-MAD-S 1.6 proposed the structures: it dropped the atom on up to ten spots of each face (or of one, where they're alike) and put it at 16 random places in the sheet, all within 3.9 Å of the defect's middle. The minima and tops given here were then relaxed in r²SCAN+rVV10, with every atom free and the cell fixed, the tops by a climbing elastic band. The atom was also dropped into the widest channel in r²SCAN+rVV10 itself. The path is the lowest over all those hops, which may be joined through copies by symmetry. Hops that looked far lower than the highest weren't climbed. No path was tried on which the atom stays behind in place of one of the sheet's, so a lower route may exist.", "lab_check": "The barriers are unchecked, as we found no measured one for a metal's passage through a known opening. Against related measurements, mostly on supported sheets or bulk crystals, r²SCAN+rVV10 missed two of our marks. Taking a top under the free atom's energy plus 0.3 eV as passable, it gave 4 of 5 reported outcomes (3 of them inferred with DFT's help), but not the only one that was blocked, Au at bilayer silica. For K on graphene it gave a binding 46% (0.46 eV) stronger, and a height just over 7% lower, than those on graphite, against marks of 25% and 7%. It met our marks on 6 bond lengths in graphene's holes (1.2% off on average; 4 are EXAFS fits of N-doped carbon powders) and on adatoms' sites and magnetism (5 of 6 right, but not Co's site).", "known_errors": "The search can miss a lower path or minimum. A second one, with other random starts and twice the effort, moved 5 of 58 random cases' barriers by over 0.1 eV: one down by 0.4 eV (53%), and four up by 8 to 14%. Another learned potential led DFT to a barrier over 0.1 eV lower in 2 of 27 (by 4 to 5%), and to such a deeper minimum in 1 of 28 (by 7% of its binding). Cells about twice as large moved 10 barriers by 0.05 eV on average (1.5% of their mean, but 45% of the smallest), and their binding energies by up to 7%, though the cases that depend most on the k-mesh weren't among them. In 4 cases VASP, on the same structures, differed by up to 0.02 eV in the barrier (at most 8%) and up to 0.13 eV in the binding energy (29% of that one).", "definitions": "A minimum counts if the guest has pulled none of the sheet's atoms from its place and lies within 4.7 Å of the defect's axis, or else only where no other was found. A landing is the lowest such one that an atom dropped from that side relaxed into, which can lie within the sheet, or at which the proposed paths stopped at over 2.2 Å from the middle on that side, if the way from there has the same top. A barrier is the path's top over that landing, so it leaves out the energy to get away again afterwards. The binding energy is the free atom's and the empty sheet's, less that of the deepest minimum that counts, which needn't lie on the path. A height is over the sheet's middle plane, as that lies about the atom. The solid metal is bcc Ta.", "empty_sheet": {"cell": "Mo26Se48", "unstrained_lattice_constant_A": 3.304, "faces_are_alike": true, "widest_straight_channel_radius_to_the_nuclei_A": 3.23, "cell_moment_muB": {"r²SCAN+rVV10": 4.0, "HSE06+rVV10": 4.0, "rev-vdW-DF2": 0.01, "RPBE": 4.0}, "highest_filled_and_lowest_empty_level_from_the_upper_vacuum_eV": {"r²SCAN+rVV10": [-5.34, -5.01], "HSE06+rVV10": [-5.64, -4.82]}, "about": "This is the lowest form that was found from starts near the plain cut. One whose atoms have hopped to other sites could be lower.", "largest_move_as_the_opening_relaxed_A": 0.41}, "free_atom_moment_muB": {"r²SCAN+rVV10": 3.0, "HSE06+rVV10": 3.0, "rev-vdW-DF2": 3.0, "RPBE": 3.0}, "outcome": "In r²SCAN+rVV10 the opening holds the atom 6.7 eV more tightly than the perfect sheet does, not counting the sheet's own gain, so getting away costs more than passing.", "energies": {"barrier_from_above_eV": {"r²SCAN+rVV10": 1.0, "HSE06+rVV10": 0.96, "rev-vdW-DF2": 0.79, "RPBE": 0.94}, "top_over_the_free_atom_eV": {"r²SCAN+rVV10": -8.83, "HSE06+rVV10": -8.36, "rev-vdW-DF2": -8.98, "RPBE": -8.4}, "top_over_the_solid_metal_eV": {"r²SCAN+rVV10": -0.52}, "deepest_minimum_over_an_adatom_on_the_perfect_sheet_eV": {"r²SCAN+rVV10": -7.31, "HSE06+rVV10": -6.93, "rev-vdW-DF2": -7.43, "RPBE": -7.63}, "top_over_an_adatom_on_the_perfect_sheet_eV": {"r²SCAN+rVV10": -6.31, "HSE06+rVV10": -5.97, "rev-vdW-DF2": -6.64, "RPBE": -6.7}}, "rates": {"about": "log₁₀ of the passages a second of an atom at the upper landing, by Arrhenius's law with an assumed, and not calculated, attempt frequency of 10¹³ per second. It leaves out getting away on the far side, and the atom's leaving by easier ways.", "at_100_C": {"r²SCAN+rVV10": -0.5, "HSE06+rVV10": 0.0, "rev-vdW-DF2": 2.3, "RPBE": 0.3, "spread_in_decades": 2.8}, "at_400_C": {"r²SCAN+rVV10": 5.5, "HSE06+rVV10": 5.8, "rev-vdW-DF2": 7.1, "RPBE": 6.0, "spread_in_decades": 1.6}}, "landing_from_above": {"height_A": 0.61, "nearest_neighbours_A": {"Se": [2.59, 2.59, 2.59], "Mo": [2.96, 2.96, 2.97, 2.97, 2.98, 2.98]}, "guest_hirshfeld_moment_muB": 0.01, "guest_bader_charge_e": 1.28, "sheet_bonds_opened": ["Mo–Se from 2.65 to 3.99 Å", "Mo–Se from 2.65 to 3.99 Å", "Mo–Se from 2.65 to 4.00 Å"], "largest_move_of_a_sheet_atom_A": 1.24, "cell_moment_muB": {"r²SCAN+rVV10": 1.0, "HSE06+rVV10": 1.0, "rev-vdW-DF2": 1.0, "RPBE": 1.0}, "highest_filled_and_lowest_empty_level_from_the_upper_vacuum_eV": {"r²SCAN+rVV10": [-5.36, -5.24], "HSE06+rVV10": [-5.63, -5.18]}}, "top_of_the_path": {"height_A": -0.09, "nearest_neighbours_A": {"Se": [2.48], "Mo": [2.84, 2.84, 2.9, 2.9, 3.17, 3.17]}, "guest_hirshfeld_moment_muB": 0.09, "guest_bader_charge_e": 0.97, "sheet_bonds_opened": ["Mo–Se from 2.65 to 4.56 Å", "Mo–Se from 2.65 to 3.29 Å"], "largest_move_of_a_sheet_atom_A": 1.94, "cell_moment_muB": {"r²SCAN+rVV10": 1.0, "HSE06+rVV10": 1.0, "rev-vdW-DF2": 1.0, "RPBE": 1.0}, "highest_filled_and_lowest_empty_level_from_the_upper_vacuum_eV": {"r²SCAN+rVV10": [-5.5, -5.24], "HSE06+rVV10": [-5.77, -5.25]}, "energy_of_bending_the_sheet_alone_eV": 1.57}, "path": {"about": "From above to below, in r²SCAN+rVV10, without the finer mesh. Energies count from the landing from above, and the images' include the smearing's entropy.", "steps": [{"minimum_eV": 0.0, "height_A": 0.61, "nearest_neighbours_A": {"Se": [2.59, 2.59, 2.59], "Mo": [2.96, 2.96, 2.97, 2.97, 2.98, 2.98]}}, {"hop": "climbed", "top_eV": 1.06, "images_height_A": [0.61, 0.52, -0.09, -0.22, -0.32, -0.61], "images_eV": [0.0, 0.72, 1.06, 0.41, 0.33, 0.0], "images_cell_moment_muB": [1.0, 1.0, 1.0, 1.0, 1.0, 1.0]}, {"minimum_eV": 0.0, "height_A": -0.61, "nearest_neighbours_A": {"Se": [2.59, 2.59, 2.59], "Mo": [2.96, 2.96, 2.97, 2.97, 2.98, 2.98]}}], "crosses_this_far_from_the_axis_A": 0.0, "higher_paths_tops_eV": [1.49]}, "structures": {"about": "Cartesian positions in Å, from r²SCAN+rVV10, of the guest and of 24 of the sheet's atoms about its way.", "cell": [[14.866, 8.583, 0.0], [-14.866, 8.583, 0.0], [0.0, 0.0, 17.0]], "empty": ["Mo 3.23 -0.29 0.00", "Se 4.89 -0.98 1.68", "Se 4.89 -0.98 -1.68", "Se -2.96 1.71 1.56", "Se -2.96 1.71 -1.56", "Mo -1.33 2.95 0.00", "Se -1.60 4.72 1.68", "Se -1.60 4.72 -1.68", "Mo 1.36 2.97 0.00", "Se 2.98 1.72 1.58", "Se 2.98 1.72 -1.58", "Se 1.60 4.74 1.69", "Se 1.60 4.74 -1.69", "Mo -1.89 -2.66 0.00", "Se 0.00 -3.44 1.58", "Se 0.00 -3.44 -1.58", "Mo 1.86 -2.65 0.00", "Se 3.29 -3.75 1.69", "Se 3.29 -3.75 -1.68", "Se -3.30 -3.76 1.69", "Se -3.30 -3.76 -1.69", "Se -4.89 -0.98 1.68", "Se -4.89 -0.98 -1.68", "Mo -3.22 -0.32 0.00"], "landing_from_above": ["Ta 0.00 0.01 0.71", "Mo 2.88 -0.23 0.00", "Se 4.73 -0.85 1.61", "Se 4.76 -0.91 -1.65", "Se -1.96 1.13 1.97", "Se -3.00 1.73 -1.57", "Mo -1.25 2.60 0.00", "Se -1.62 4.52 1.61", "Se -1.59 4.57 -1.65", "Mo 1.25 2.60 0.00", "Se 1.96 1.13 1.97", "Se 3.00 1.73 -1.57", "Se 1.62 4.52 1.61", "Se 1.59 4.57 -1.65", "Mo -1.62 -2.37 -0.01", "Se 0.00 -2.26 1.97", "Se 0.00 -3.46 -1.60", "Mo 1.62 -2.37 -0.02", "Se 3.10 -3.67 1.60", "Se 3.17 -3.67 -1.64", "Se -3.10 -3.67 1.60", "Se -3.17 -3.67 -1.64", "Se -4.73 -0.85 1.61", "Se -4.76 -0.91 -1.65", "Mo -2.88 -0.23 0.00"], "top_of_the_path": ["Ta 0.00 0.01 -0.03", "Mo 3.16 -0.20 -0.04", "Se 4.87 -0.97 1.66", "Se 4.89 -0.99 -1.67", "Se -3.02 1.68 1.65", "Se -3.02 1.69 -1.70", "Mo -1.36 2.58 -0.02", "Se -1.58 4.53 1.62", "Se -1.59 4.53 -1.65", "Mo 1.36 2.58 -0.02", "Se 3.02 1.67 1.65", "Se 3.02 1.69 -1.70", "Se 1.58 4.52 1.62", "Se 1.59 4.53 -1.65", "Mo -1.75 -2.22 0.08", "Se 0.00 -1.53 1.91", "Se 0.00 -2.74 -1.62", "Mo 1.75 -2.22 0.08", "Se 3.13 -3.70 1.65", "Se 3.14 -3.68 -1.58", "Se -3.13 -3.70 1.65", "Se -3.14 -3.68 -1.58", "Se -4.87 -0.97 1.66", "Se -4.89 -0.99 -1.67", "Mo -3.16 -0.20 -0.04"]}, "run_times": ["relaxation with r²SCAN+rVV10 in our DFT code (3 atoms): 7 s on 8 vCPUs (AMD EPYC).", "starting structures, relaxed by the learned potential PET-MAD-S 1.6 (74 atoms): 54 s on 4 vCPUs (AMD EPYC).", "r²SCAN+rVV10 relaxations in our DFT code, with searches for lower electronic states, 23 runs (74 to 75 atoms): 854 to 2,431 s each on 16 vCPUs (AMD EPYC, Intel Xeon).", "a search for resting places and paths, by the learned potential PET-MAD-S 1.6 (75 atoms): 256 s on 8 vCPUs (AMD EPYC).", "r²SCAN+rVV10 climbing elastic band in our DFT code, with a search for lower electronic states at its top, 2 runs (75 atoms): 3,348 to 5,063 s each on 16 vCPUs (Intel Xeon).", "single points in our DFT code, with searches for lower electronic states, by r²SCAN+rVV10, rev-vdW-DF2, RPBE, 4 runs (1 to 75 atoms): 84 to 1,983 s each on 16 vCPUs (AMD EPYC, Intel Xeon).", "HSE06+rVV10 single point in our DFT code, started from r²SCAN+rVV10's, with searches for lower electronic states, 2 runs (75 atoms): 4,466 to 19,013 s each on 16 vCPUs (Intel Xeon).", "single points in our DFT code, with searches for lower electronic states, by r²SCAN+rVV10 (74 atoms): 2,432 s on 16 vCPUs (Intel Xeon).", "HSE06+rVV10 single point in our DFT code, started from r²SCAN+rVV10's, with searches for lower electronic states (1 atoms): 16 s on one H200.", "HSE06+rVV10 single point in our DFT code, started from r²SCAN+rVV10's, with searches for lower electronic states (74 atoms): 257 s on one H100.", "r²SCAN+rVV10 relaxation of the solid metal in our DFT code (1 atoms): 20 s on 8 vCPUs (AMD EPYC)."]}